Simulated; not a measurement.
{"formula": "PtSnTe", "space_group": "P2_13", "property": "band gap under pressure", "method": {"name": "r²SCAN, from cells of slightly less and more volume with the shape and atoms relaxed, at 0 K", "program": "dft", "known_error": "In our tests of r²SCAN on nine mostly stiff crystals without moments, the gap's dE/d ln V was on average 1.0 eV from the measured one and its dE/dP 7 meV per GPa, though a soft crystal's error per GPa can be many times that."}, "notes": ["The slopes leave out spin–orbit coupling, which can change them."], "caution": "The crystal's structure or ground state is in some doubt; see the notes after the results.", "structure": {"cell": {"a": 6.544}, "sites": [["Pt", "4a", 0.2533, 0.2533, 0.2533], ["Sn", "4a", 0.8761, 0.8761, 0.8761], ["Te", "4a", 0.6231, 0.6231, 0.6231]], "relaxed_in": "r²SCAN", "starting_structure": "a calculated one from the Materials Project"}, "values": {"gap_slope_with_pressure_meV_per_GPa": 10.1, "gap_slope_with_log_volume_eV": -1.08, "least_direct_gap_slope_with_log_volume_eV": -1.38, "hydrostatic_bulk_modulus_GPa": 107}, "ground_state": {"method": "r²SCAN", "program": "dft", "energy_above_hull_meV_per_atom": 14, "band_gap_eV": 0.17, "band_gap_with_spin_orbit_eV": 0.18, "magnetic_order": "none"}, "notes_on_the_results": {"notes": ["With 1% less and more volume (steps of 0.01 in ln V), and the shape and atoms relaxed, the pressure changes by +1.10 and −1.04 GPa, which is a bulk modulus of 107 GPa.", "The r²SCAN gap changes by +12 meV when squeezed and by −10 meV when stretched, so dE/d ln V is −1.08 eV and dE/dP is 10.1 meV per GPa.", "The least direct gap changes by +15 meV when squeezed and by −13 meV when stretched, so its dE/d ln V is −1.38 eV and its dE/dP is 13.0 meV per GPa.", "The remaining notes are on the crystal's structure and ground state.", "The crystal lies 14 meV per atom above another structure of this formula, one built by analogy in space group Pbca.", "Without spin–orbit coupling, a narrow gap in r²SCAN of a compound of Sb, Te, Hg or Tl can be too wide as well as too narrow."]}, "run_times": {"this_property": ["r²SCAN relaxation in a fixed cell, 3 runs (12 atoms, 128 k-points): from 20 s (1 step) to 32 s (4 steps) on 4 vCPUs (AMD EPYC), summing to 81 s.", "r²SCAN single point with band energies, 3 runs (12 atoms, 5×5×5 k-mesh, bands at 39 k-points): 24 to 26 s each on 4 vCPUs (AMD EPYC), summing to 75 s.", "Together these used 10 vCPU-minutes."]}}